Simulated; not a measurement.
{"subject": "A step of wet etching: the Hf–O bond of HfF₃–OHf(OH)₃, attacked in water by HCl, with 3 further water molecules", "context": "The cluster is a free molecule that stands for one site of HfO₂, with no lattice to hold it. A metal starts with at most four neighbours here, fewer than it has in many solids, and so may react far more easily than its film. Its levels include its uptake of water, which is taken to be fast, so they aren't like for like with a nonmetal's. It can take up only the case's own few waters, which it shares with any second metal, so it may still have too few. The etchant is met in hydrochloric acid and the SC-2 clean. Clusters and etchants are crossed systematically, so this needn't be a workable etch, and one step's rate isn't a film's etch rate.", "cluster_smiles": "[OH][Hf]([OH])([OH])[O:2][Hf:1]([F])([F])[F]", "etchant_smiles": "[ClH:3]", "numbered_atoms": "1 is the centre, 2 leaves it, and 3 or an atom like it attacks. Protons on N, O, S and halogens are free to move, so the names are of the starting forms.", "total_charge": 0, "method": {"search": "A learned potential (OrbMol-v2), with a correction for the solvent that we fitted to DFT, searched at random for the complexes, intermediates and saddles, with protons passing directly or by way of the other molecules. It kept only paths on which the named etchant breaks the named bond, though a water may bind the centre too, and which leave the cluster's other bonds whole. So an attack by another of the molecules, on another bond or on a capping group may be faster. It also left out structures with a further bridge to a metal, which can be much lower. Most of that search ran on a quicker network that we taught to copy the potential, which then refined the lowest. A second search tried more of the waters on each metal, and other ways of sharing them and their protons, at the minima and saddles of the likelier paths, and a third did so again at those that then seemed to decide the barrier. DFT converged those that seemed clearly lower, and ωB97M-V chose among them. B3LYP-D4 binds each of a metal's ligands about 10 kJ/mol more weakly than ωB97M-V. That, and its liking for H₃O⁺, were then allowed for in choosing those forms, the paths and the side wells. All structures are closed shells, so no path by way of radicals, or of the solid's own electrons and holes, was searched.", "structures_and_vibrations": "B3LYP-D4 in PySCF, in a C-PCM continuum of water with SMD's radii (but at least 2 Å for metals), then converged the lowest candidates, followed each saddle downhill to both its ends by relaxations in short steps, and gave the vibrations, by differences of its forces. Its basis is def2-SVP on H to F, and def2-TZVP on heavier atoms without the main groups' f functions, with diffuse functions on N, chalcogens and halogens. Every structure, vibration and energy here is from DFT or beyond. ", "energies": "Final energies are single points by PySCF, in the def2-TZVPD basis with density fitting, in SMD's continuum of water at 25 °C, with SMD18's radii for Br and I and at least 2 Å for each metal. Elements past Kr have def2's scalar-relativistic core potentials, and there is no other relativity, no spin–orbit coupling and no counterpoise correction. The second continuum is C-PCM, with 1.2 times the van der Waals radii (1.32 Å for H, and at least 2.4 Å for metals) and no surface tensions. The values in a vacuum are on the same structures. There most ions with two or more negative charges don't bind their last electrons, which only the basis holds in. CCSD(T) is a composite estimate of its basis limit in a vacuum, with ωB97M-V's solvation energy added: Hartree–Fock in quadruple zeta, MP2's correlation extrapolated from triple and quadruple zeta (both by PySCF), and Psi4's DLPNO-CCSD(T) less its local MP2 in triple zeta, with its normal cut-offs, but for a tight one on pairs and looser ones on triples. The bases are jun-cc-pV(n+d)Z for H, B to F and Al to Cl, cc-pwCVnZ for the d block, and aug-cc-pwCVnZ less its highest diffuse shell for the heavier p block, with core potentials from Cu on. The d block's outer cores and the heavier p block's d shells are correlated, and other cores are frozen. On 14 small reactions of ours, the local approximation was 0.014 eV (0.6% of their mean size) from canonical CCSD(T) on average, and at most 0.04 eV (3%), and bound every complex a little too weakly.", "charges_and_bond_orders": "Charges, Wiberg's bond orders (both in intrinsic atomic orbitals) and frontier levels are ωB97M-V's in SMD. Atoms are numbered by their lines in that point's own structure, and angles are in degrees.", "free_energies": "A free energy adds to each method's energy the zero-point and thermal terms of a rigid rotor and harmonic oscillator, with Grimme's free-rotor entropy for soft modes, at 1 mol/L. Each state is the lowest arrangement that was found for it, with no symmetry number or entropy of conformers, so values are for one bond. Changes of conformer and of hydrogen bonds, the moves of protons away from an intermediate's centre or within the reactants' and products' complexes, and a metal's uptake of water are all taken to be fast.", "barriers_and_rates": "The barrier is the largest rise in free energy along the path, from the separate reactants, their complex, or any intermediate that is reached before that rise's top. B3LYP-D4, with estimated thermal terms, judges which minima off the path are so reached. But where such a minimum seemed deep enough to raise the barrier, and its way in lay within about 30 kJ/mol of that top, ωB97M-V at 25 °C settles it for all methods. Every method's barrier is along the path that is lowest by ωB97M-V, which needn't be its own lowest. Rates are Eyring's, with no tunnelling or recrossing. The continuum is that of pure water at 25 °C at every temperature, which is a rough stand-in for a hot or concentrated bath, and its own entropy is counted in the energy. Bringing molecules together costs a gas's entropy here, so a barrier from the separate reactants probably grows too fast with temperature, by roughly 15 kJ/mol in 100 K, and these rates give no reliable activation energy."}, "known_errors": "These calculations missed their check against measurements, in every method. On 31 measured rates of molecules in water, ωB97M-V's barriers are 13 kJ/mol (17%) off on average, which is over a hundredfold in rate. It orders 49 of 53 clearly different pairs of molecules' rates rightly, but its differences are about as far off as the measured ones are large. Against 19 etch rates of Si, Ge and their compounds, each taken as one site's barrier, it's 27 kJ/mol (30%) off, and orders only 16 of 21 clear pairs rightly, so it doesn't predict selectivities. Its 22 activation energies are 30 kJ/mol (51%) too low on average. No molecule tested an oxidation, fluoride's attack on Si, or any bond of Si or Ge but Si–O, and nothing tested HfO₂, ZrO₂, a low-k film or any III–V compound but AlN. For metals, ωB97M-V's barriers are 15 kJ/mol (29%) too low on average for eight exchanges on dissolved Al and Ga. Against nine etch rates of metals' oxides they are 44 (54%) too low, and order only 8 of 14 clear pairs rightly. In our own tests, three new searches in place of the one, with an earlier and less thorough way of following them up, moved 102 barriers by 4 kJ/mol (6%) on average, 13 of them by over 10, and by at most 26. Converging and vibrating the structures again in a triple-zeta basis on every atom moved 21 smaller cases' barriers by 1.2 kJ/mol (1.4%) on average, and by at most 4. The forces leave out the grid's response. Adding it, on a finer grid, moved 34 structures' free energies by 0.3 kJ/mol on average (0.4% of a typical barrier), and by at most 3.", "separate_reactants": {"about": "The zero of every level is the cluster alone at 1 mol/L, and the etchant together with its waters at 1 mol/L, each in the continuum. That leaves out the coming together of Cl⁻ and H₃O⁺ from a dilute bath, whose free energy is +22 kJ/mol by ωB97M-V at 1 mol/L, from three waters round each. Its metal has taken up no more water there, so the other levels include any that it then binds.", "cluster": {"centre": "Hf6", "centre's_charge": 2.06, "centre's_neighbours": [{"atoms": "Hf6–O5", "group": "O(Hf), which leaves", "length_ang": 1.922, "bond_order": 1.01, "charge": -0.85, "hydrogen_bonds_accepted": 0}, {"atoms": "Hf6–F7", "group": "F", "length_ang": 1.956, "bond_order": 0.73, "charge": -0.57, "hydrogen_bonds_accepted": 0, "angle_from_the_leaving_atom": 108}, {"atoms": "Hf6–F8", "group": "F", "length_ang": 1.958, "bond_order": 0.73, "charge": -0.56, "hydrogen_bonds_accepted": 0, "angle_from_the_leaving_atom": 108}, {"atoms": "Hf6–F9", "group": "F", "length_ang": 1.957, "bond_order": 0.73, "charge": -0.56, "hydrogen_bonds_accepted": 0, "angle_from_the_leaving_atom": 107}], "highest_filled_eV": -11.268, "lowest_empty_eV": 0.466, "imaginary_modes_counted_as_real_per_cm": ["18i"]}, "etchant_with_its_waters": {"molecules": "Cl⁻ + H₃O⁺ + 2 H₂O", "highest_filled_eV": -9.665}}, "mechanism": "binding first: the metal takes a new group, beside its waters or in place of one, and the bond breaks afterwards", "lowest_path_found": [{"point": "the reactants' complex", "molecules": "Hf₂H₁₀O₇F₃⁺ + Cl⁻", "free_energy_at_25_C_kJ_per_mol": {"ωB97M-V": -134.5, "PBE0-D3(BJ)": -107.8, "r²SCAN-D4": -121.3, "LC-ωPBE-D3(BJ)": -129.2, "ωB97M-V in C-PCM": -164.3}, "energy_without_thermal_terms_by_ωB97M-V_kJ_per_mol": -203.6, "centre": "Hf6", "centre's_charge": 1.9, "centre's_neighbours": [{"atoms": "Hf6–O5", "group": "OH(Hf), which leaves", "length_ang": 2.14, "bond_order": 0.51, "charge": -0.81, "hydrogen_bonds_accepted": 0}, {"atoms": "Hf6–O4", "group": "OH₂", "length_ang": 2.233, "bond_order": 0.38, "charge": -0.72, "hydrogen_bonds_accepted": 0, "angle_from_the_leaving_atom": 83}, {"atoms": "Hf6–F7", "group": "F", "length_ang": 1.985, "bond_order": 0.69, "charge": -0.57, "hydrogen_bonds_accepted": 0, "angle_from_the_leaving_atom": 165}, {"atoms": "Hf6–F8", "group": "F", "length_ang": 1.974, "bond_order": 0.71, "charge": -0.56, "hydrogen_bonds_accepted": 0, "angle_from_the_leaving_atom": 94}, {"atoms": "Hf6–F9", "group": "F", "length_ang": 1.976, "bond_order": 0.71, "charge": -0.56, "hydrogen_bonds_accepted": 0, "angle_from_the_leaving_atom": 94}, {"atoms": "Hf6–O12", "group": "OH₂", "length_ang": 2.232, "bond_order": 0.38, "charge": -0.72, "hydrogen_bonds_accepted": 0, "angle_from_the_leaving_atom": 85}]}, {"point": "saddle 1", "what": "Between the two ends of its descents, Hf6–Cl10 forms.", "unstable_mode_per_cm": "47i", "that_mode_mostly_changes": ["Hf6–Cl10"], "free_energy_at_25_C_kJ_per_mol": {"ωB97M-V": -101.8, "PBE0-D3(BJ)": -70.5, "r²SCAN-D4": -86.3, "LC-ωPBE-D3(BJ)": -94.6, "ωB97M-V in C-PCM": -124.3}, "energy_without_thermal_terms_by_ωB97M-V_kJ_per_mol": -177.8, "centre": "Hf6", "centre's_charge": 1.96, "centre's_neighbours": [{"atoms": "Hf6–O5", "group": "OH(Hf), which leaves", "length_ang": 2.081, "bond_order": 0.59, "charge": -0.8, "hydrogen_bonds_accepted": 0}, {"atoms": "Hf6–F7", "group": "F", "length_ang": 1.968, "bond_order": 0.73, "charge": -0.56, "hydrogen_bonds_accepted": 0, "angle_from_the_leaving_atom": 94}, {"atoms": "Hf6–F8", "group": "F", "length_ang": 1.949, "bond_order": 0.76, "charge": -0.54, "hydrogen_bonds_accepted": 0, "angle_from_the_leaving_atom": 116}, {"atoms": "Hf6–F9", "group": "F", "length_ang": 1.956, "bond_order": 0.74, "charge": -0.56, "hydrogen_bonds_accepted": 0, "angle_from_the_leaving_atom": 133}, {"atoms": "Hf6–Cl10", "group": "Cl", "length_ang": 3.632, "bond_order": 0.1, "charge": -0.74, "hydrogen_bonds_accepted": 2, "angle_from_the_leaving_atom": 72}, {"atoms": "Hf6–O12", "group": "OH₂", "length_ang": 2.206, "bond_order": 0.41, "charge": -0.72, "hydrogen_bonds_accepted": 0, "angle_from_the_leaving_atom": 82}]}, {"point": "intermediate 1", "what": "an intermediate with the bond whole, and a new group other than water on the metal", "molecules": "Hf₂H₁₀O₇ClF₃", "free_energy_at_25_C_kJ_per_mol": {"ωB97M-V": -161.9, "PBE0-D3(BJ)": -124.1, "r²SCAN-D4": -141.8, "LC-ωPBE-D3(BJ)": -154.5, "ωB97M-V in C-PCM": -206.9}, "energy_without_thermal_terms_by_ωB97M-V_kJ_per_mol": -231.4, "centre": "Hf6", "centre's_charge": 1.75, "centre's_neighbours": [{"atoms": "Hf6–O5", "group": "OH(Hf), which leaves", "length_ang": 2.134, "bond_order": 0.52, "charge": -0.8, "hydrogen_bonds_accepted": 0}, {"atoms": "Hf6–F7", "group": "F", "length_ang": 2.04, "bond_order": 0.56, "charge": -0.58, "hydrogen_bonds_accepted": 1, "angle_from_the_leaving_atom": 87}, {"atoms": "Hf6–F8", "group": "F", "length_ang": 1.976, "bond_order": 0.71, "charge": -0.56, "hydrogen_bonds_accepted": 0, "angle_from_the_leaving_atom": 96}, {"atoms": "Hf6–F9", "group": "F", "length_ang": 1.991, "bond_order": 0.67, "charge": -0.59, "hydrogen_bonds_accepted": 0, "angle_from_the_leaving_atom": 89}, {"atoms": "Hf6–Cl10", "group": "Cl", "length_ang": 2.495, "bond_order": 0.74, "charge": -0.52, "hydrogen_bonds_accepted": 0, "angle_from_the_leaving_atom": 169}, {"atoms": "Hf6–O12", "group": "OH₂", "length_ang": 2.226, "bond_order": 0.39, "charge": -0.73, "hydrogen_bonds_accepted": 0, "angle_from_the_leaving_atom": 84}]}, {"point": "saddle 2", "what": "Between the two ends of its descents, Hf6–O5 breaks.", "unstable_mode_per_cm": "84i", "that_mode_mostly_changes": ["O5–Hf6"], "free_energy_at_25_C_kJ_per_mol": {"ωB97M-V": -96.1, "PBE0-D3(BJ)": -65.7, "r²SCAN-D4": -81.6, "LC-ωPBE-D3(BJ)": -88.1, "ωB97M-V in C-PCM": -134.4}, "energy_without_thermal_terms_by_ωB97M-V_kJ_per_mol": -164.3, "centre": "Hf6", "centre's_charge": 1.82, "centre's_neighbours": [{"atoms": "Hf6–O5", "group": "OH(Hf), which leaves", "length_ang": 3.255, "bond_order": 0.06, "charge": -0.84, "hydrogen_bonds_accepted": 0}, {"atoms": "Hf6–F7", "group": "F", "length_ang": 2.02, "bond_order": 0.59, "charge": -0.56, "hydrogen_bonds_accepted": 1, "angle_from_the_leaving_atom": 82}, {"atoms": "Hf6–F8", "group": "F", "length_ang": 1.986, "bond_order": 0.66, "charge": -0.58, "hydrogen_bonds_accepted": 1, "angle_from_the_leaving_atom": 60}, {"atoms": "Hf6–F9", "group": "F", "length_ang": 1.952, "bond_order": 0.76, "charge": -0.54, "hydrogen_bonds_accepted": 0, "angle_from_the_leaving_atom": 172}, {"atoms": "Hf6–Cl10", "group": "Cl", "length_ang": 2.499, "bond_order": 0.72, "charge": -0.54, "hydrogen_bonds_accepted": 0, "angle_from_the_leaving_atom": 91}, {"atoms": "Hf6–O12", "group": "OH", "length_ang": 2.028, "bond_order": 0.73, "charge": -0.84, "hydrogen_bonds_accepted": 1, "angle_from_the_leaving_atom": 74}]}, {"point": "the products' complex", "molecules": "HfH₄O₂ClF₃ + HfH₆O₅", "free_energy_at_25_C_kJ_per_mol": {"ωB97M-V": -115.3, "PBE0-D3(BJ)": -90.1, "r²SCAN-D4": -103.5, "LC-ωPBE-D3(BJ)": -111.4, "ωB97M-V in C-PCM": -159.1}, "energy_without_thermal_terms_by_ωB97M-V_kJ_per_mol": -181.5, "centre": "Hf6", "centre's_charge": 1.75, "centre's_neighbours": [{"atoms": "Hf6–O5", "group": "OH(Hf), which leaves", "length_ang": 6.223, "bond_order": 0, "charge": -0.8, "hydrogen_bonds_accepted": 0}, {"atoms": "Hf6–F7", "group": "F", "length_ang": 2.022, "bond_order": 0.59, "charge": -0.56, "hydrogen_bonds_accepted": 1}, {"atoms": "Hf6–F8", "group": "F", "length_ang": 1.982, "bond_order": 0.68, "charge": -0.58, "hydrogen_bonds_accepted": 0}, {"atoms": "Hf6–F9", "group": "F", "length_ang": 1.973, "bond_order": 0.72, "charge": -0.56, "hydrogen_bonds_accepted": 0}, {"atoms": "Hf6–Cl10", "group": "Cl", "length_ang": 2.47, "bond_order": 0.78, "charge": -0.5, "hydrogen_bonds_accepted": 0}, {"atoms": "Hf6–O11", "group": "OH₂", "length_ang": 2.204, "bond_order": 0.41, "charge": -0.71, "hydrogen_bonds_accepted": 0}, {"atoms": "Hf6–O12", "group": "OH₂", "length_ang": 2.203, "bond_order": 0.42, "charge": -0.71, "hydrogen_bonds_accepted": 0}]}], "barrier": {"at_25_C_kJ_per_mol": {"ωB97M-V": 65.8, "PBE0-D3(BJ)": 58.4, "r²SCAN-D4": 60.1, "LC-ωPBE-D3(BJ)": 66.4, "ωB97M-V in C-PCM": 72.5}, "range_over_the_methods_kJ_per_mol": 14.1, "that_range_as_percent_of_ωB97M-V's_barrier": 21, "by_ωB97M-V_it_runs": "from intermediate 1 to saddle 2", "its_parts_by_ωB97M-V_kJ_per_mol": {"energy_in_a_vacuum": 74.9, "the_continuum": -7.7, "zero_point_energy": -2.2, "thermal_enthalpy": -1.3, "minus_T_times_entropy": 2.1}, "the_same_rise_by_the_structures'_B3LYP-D4_kJ_per_mol": 58.5}, "rates": [{"celsius": 25, "barrier_by_ωB97M-V_kJ_per_mol": 65.8, "log10_of_the_rate_per_second_with_1_mol_per_L_of_etchant_with_its_parts_together": {"ωB97M-V": 1.3, "PBE0-D3(BJ)": 2.6, "r²SCAN-D4": 2.3, "LC-ωPBE-D3(BJ)": 1.2, "ωB97M-V in C-PCM": 0.1}}, {"celsius": 80, "barrier_by_ωB97M-V_kJ_per_mol": 66.1, "log10_of_the_rate_per_second_with_1_mol_per_L_of_etchant_with_its_parts_together": {"ωB97M-V": 3.1, "PBE0-D3(BJ)": 4.2, "r²SCAN-D4": 3.9, "LC-ωPBE-D3(BJ)": 3.0, "ωB97M-V in C-PCM": 2.1}}], "net_reaction": {"about": "That bond's reaction with the neutral reagent, between separate molecules in the continuum with no explicit water, each at 1 mol/L but for water, which is pure. Against eight measured equilibria, ωB97M-V's net reactions are 28 kJ/mol (109%) too favourable for the four in which HF replaces a borate's OH, and 6 (47%) off on average for the rest.", "smiles": "Cl + [OH][Hf]([OH])([OH])[O][Hf]([F])([F])[F] >> [F][Hf]([F])([F])[Cl] + [OH][Hf]([OH])([OH])[OH]", "free_energy_at_25_C_kJ_per_mol": {"ωB97M-V": -3.2, "PBE0-D3(BJ)": -5.7, "r²SCAN-D4": -5.3, "LC-ωPBE-D3(BJ)": -1.1, "CCSD(T)": 2.7, "ωB97M-V in C-PCM": 1.7}, "energy_without_thermal_terms_by_ωB97M-V_kJ_per_mol": 3.5}, "other_saddles_or_held_points": {"about": "These are the structures' own B3LYP-D4 energies, with no thermal terms, above the reactants' complex. None is on the paths above.", "list": [{"between": ["the products' complex", "an intermediate with the bond whole, and a new group other than water on the metal"], "is_a_saddle": true, "energy_kJ_per_mol": 51.1, "changing_bonds_ang": ["O–Hf 3.08"]}, {"between": ["intermediate 1", "a side reaction's product"], "is_a_saddle": true, "energy_kJ_per_mol": 62.0, "changing_bonds_ang": ["Hf–O 2.52", "O–H 1.19", "O–H 1.25"]}]}, "starts_in_the_search": 11239, "series": ["MF₃–OM(OH)₃, in which what changes is the element M", "HfF₃–OHf(OH)₃ with each etchant"], "structures_ang": {"the separate cluster": ["O 0.570 2.279 -0.109", "Hf -0.566 0.738 -0.627", "O -0.339 0.314 -2.553", "O -2.470 1.109 -0.211", "O 0.005 -0.851 0.437", "Hf 1.151 -1.967 1.503", "F 2.471 -0.810 2.366", "F 2.003 -3.261 0.305", "F 0.029 -2.851 2.841", "H 0.276 3.171 0.126", "H 0.057 0.878 -3.232", "H -3.187 1.251 -0.846"], "the reactants' complex": ["O -3.108 1.489 0.593", "Hf -1.315 0.749 0.342", "O -0.984 1.188 -1.591", "O 0.328 -2.491 -0.357", "O 0.766 0.224 0.589", "Hf 2.054 -1.084 -0.511", "F 2.797 -2.413 -1.784", "F 2.830 -1.900 1.111", "F 3.497 0.253 -0.700", "Cl 1.981 1.703 3.043", "O -1.749 -1.216 0.493", "O 1.040 -0.246 -2.314", "O -0.718 2.177 1.913", "H -3.788 2.028 1.011", "H -1.664 1.492 -2.209", "H -0.553 -2.097 -0.041", "H 1.245 0.627 1.360", "H -2.648 -1.571 0.442", "H 0.226 0.336 -2.153", "H -1.374 2.582 2.503", "H 0.841 -0.827 -3.066", "H 0.134 -3.114 -1.075", "H 0.164 2.113 2.400"], "saddle 1": ["O -2.243 -0.304 0.345", "Hf -0.995 0.851 -0.808", "O -1.952 0.879 -2.508", "O 0.031 -1.175 -1.275", "O 0.458 0.760 0.875", "Hf 1.348 -0.748 1.999", "F 3.014 0.256 2.292", "F 0.944 -0.732 3.906", "F 2.140 -2.469 1.512", "Cl 3.050 -0.541 -1.202", "O 0.916 1.530 -1.845", "O -0.617 -1.706 1.700", "O -1.480 2.696 -0.201", "H -2.997 -0.766 -0.050", "H -2.246 0.857 -3.423", "H -0.189 -1.876 -0.637", "H -1.385 -1.219 1.218", "H 1.720 0.959 -1.681", "H 0.866 1.663 -2.806", "H 0.739 1.656 1.124", "H -0.939 -2.514 2.125", "H 1.024 -1.141 -1.302", "H -1.209 3.086 0.642"], "intermediate 1": ["O -1.511 2.696 -1.329", "Hf -0.642 1.384 -0.143", "O -0.722 -0.187 -1.804", "O -2.762 0.583 0.262", "O -0.208 -0.413 1.043", "Hf 1.078 -2.109 0.891", "F 0.197 -2.468 -0.915", "F -0.157 -3.372 1.776", "F 1.926 -1.591 2.616", "Cl 2.833 -3.815 0.407", "O 1.326 1.562 -0.708", "O 2.418 -0.686 -0.176", "O -0.598 2.503 1.513", "H -2.242 3.000 -1.878", "H -0.391 -1.095 -1.580", "H -3.460 0.801 -0.379", "H -0.314 0.059 -2.649", "H 1.851 2.310 -0.386", "H 2.990 -0.971 -0.905", "H -0.596 -0.325 1.930", "H 2.042 0.240 -0.416", "H -2.871 -0.358 0.478", "H -0.189 2.250 2.352"], "saddle 2": ["O -0.430 3.030 0.537", "Hf 0.276 1.424 -0.422", "O 1.368 -0.489 -0.834", "O 2.477 1.968 0.112", "O -1.387 0.417 -0.877", "Hf -1.754 -2.604 0.280", "F -0.610 -1.875 1.776", "F -3.099 -1.206 0.707", "F -2.058 -4.304 1.188", "Cl -3.104 -3.253 -1.721", "O 0.482 0.531 1.677", "O -0.072 -2.631 -0.854", "O 0.654 2.261 -2.191", "H -0.670 3.125 1.469", "H 0.838 -1.356 -0.836", "H 2.738 1.931 1.047", "H 2.229 -0.667 -0.426", "H 0.127 1.061 2.409", "H 0.106 -0.379 1.776", "H -2.200 0.328 -0.357", "H -0.063 -3.004 -1.747", "H 2.812 2.814 -0.229", "H 1.338 2.879 -2.482"], "the products' complex": ["O -3.390 1.200 1.436", "Hf -2.028 0.531 0.115", "O -0.762 0.400 2.014", "O -1.495 -1.450 0.061", "O -3.112 0.599 -1.502", "Hf 2.727 -0.883 0.059", "F 1.554 -0.791 1.703", "F 3.424 -0.957 -1.796", "F 4.304 0.027 0.819", "Cl 3.554 -3.133 0.655", "O 1.918 1.129 -0.338", "O 0.891 -1.699 -0.844", "O -0.538 1.808 -0.480", "H -4.258 1.510 1.140", "H 0.122 -0.040 1.938", "H -2.073 -2.083 -0.391", "H -0.622 1.221 2.512", "H 0.924 1.394 -0.402", "H 2.435 1.768 -0.852", "H 0.826 -1.873 -1.795", "H -0.065 -1.626 -0.473", "H -3.658 0.623 -2.292", "H -0.677 2.324 -1.288"]}, "run_times": ["search by a learned potential (OrbMol-v2) plus a model of solvation, 7 runs (11 to 23 atoms): 88 to 1,312 s each on 16 vCPUs (AMD EPYC, Intel Xeon).", "convergence of saddles, with the descents to their ends, by B3LYP-D4 in C-PCM water, in PySCF, 6 runs (23 atoms): 800 to 1,555 s each on 16 vCPUs (AMD EPYC, Intel Xeon).", "relaxation of the lowest candidates by B3LYP-D4 in C-PCM water, in PySCF, 4 runs (23 atoms): 329 to 1,131 s each on 16 vCPUs (AMD EPYC, Intel Xeon).", "vibrations by B3LYP-D4 in C-PCM water, in PySCF, 5 runs (23 atoms): 667 to 936 s each on 32 vCPUs (AMD EPYC, Intel Xeon).", "def2-TZVPD single points in PySCF, in four functionals in SMD water, and in ωB97M-V also in C-PCM and a vacuum, 6 runs (23 atoms): 638 to 1,000 s each on 8 vCPUs (AMD EPYC, Intel Xeon).", "relaxation of the lowest candidates by B3LYP-D4 in C-PCM water, in PySCF (12 atoms): 713 s on 8 vCPUs (AMD EPYC).", "vibrations by B3LYP-D4 in C-PCM water, in PySCF (12 atoms): 223 s on 16 vCPUs (AMD EPYC).", "relaxation of the lowest candidates by B3LYP-D4 in C-PCM water, in PySCF, 4 runs (2 to 11 atoms): 16 to 324 s each on 4 vCPUs (AMD EPYC).", "vibrations by B3LYP-D4 in C-PCM water, in PySCF, 4 runs (2 to 11 atoms): 7 to 174 s each on 4 vCPUs (AMD EPYC, Intel Xeon).", "search by a learned potential (OrbMol-v2) plus a model of solvation, 3 runs (2 to 9 atoms): 9 to 290 s each on 4 vCPUs (AMD EPYC).", "def2-TZVPD single points in PySCF, in four functionals in SMD water, and in ωB97M-V also in C-PCM and a vacuum, 5 runs (2 to 12 atoms): 9 to 436 s each on 4 vCPUs (AMD EPYC, Intel Xeon)."]}